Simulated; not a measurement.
{"formula": "HfTiGe", "space_group": "P-62m", "property": "optical response and colour of a metal", "method": {"name": "r²SCAN", "program": "dft", "known_error": "In our tests on 21 metals, its reflectance near 633 nm missed the measured one by 4 percentage points in the median, but by 19 to 28 in copper, TiN and AuAl₂, and in an earlier test by 38 in VN."}, "notes": ["The spectrum is that of independent particles, without local fields or spin–orbit coupling. The free electrons' damping isn't calculated, but taken as 0.1 eV. The transitions between bands are smeared by 0.1 eV, and their lifetimes, which would smooth peaks and dips, are left out.", "A reflectance is a flat surface's at normal incidence, and the colour is that of its mirror reflection in daylight. They and ε are means over polarisations. The film is free-standing and has that mean ε, and the sunlight is AM1.5G. The sphere is far smaller than the wavelength, and a value for a range is a mean over photon energy. The dip is the lowest clear local minimum from 390 to 750 nm, and its place is only rough.", "The lowest plasmon is taken as the first energy at which ε₁ rises through zero with an ε₂ under 2, or under 5 if that zero is sharp. The strongest peak of energy loss can lie far higher. Over 8 eV ε₁ often grazes zero, so the plasmon can be many eV wide, and another zero could have counted. Its energy hasn't been tested against measurement."], "structure": {"cell": {"a": 7.051, "c": 3.69}, "sites": [["Hf", "3f", 0.4053, 0, 0], ["Ti", "3g", 0.75, 0, 0.5], ["Ge", "1a", 0, 0, 0], ["Ge", "2d", "1/3", "2/3", 0.5]], "relaxed_in": "r²SCAN", "starting_structure": "a calculated one from the Open Quantum Materials Database"}, "values": {"unscreened_plasma_energy_of_free_electrons_eV": 2.74, "least_unscreened_plasma_energy_over_polarisations_eV": 1.82, "polarisation_of_plasmon_and_onset": "along c", "lowest_plasmon_eV": 18.4, "interband_onset_eV": null, "reflectance_percent": {"450 nm": 38, "550 nm": 52, "633 nm": 55, "650 nm": 55}, "permittivity_at_633_nm": {"ε1": -1.2, "ε2": 20}, "dip_in_reflectance": {"wavelength_nm": 460, "reflectance_percent": 38}, "interband_ε2": {"0.5 eV": 51, "0.75 eV": 30, "1 eV": 26, "1.25 eV": 32, "1.5 eV": 37, "2 eV": 20, "3 eV": 13, "5 eV": 9.7}, "plasmonic_quality_−ε1/ε2_at_633_nm": 0.06, "colour_CIELAB": {"L*": 76, "a*": 2, "b*": 13, "C*": 13}, "sunlight_absorbed_by_an_opaque_piece_percent": 46, "daylight_through_a_10_nm_film_percent": 30, "width_of_hyperbolic_range_eV": 0.0, "absorption_of_a_small_sphere_in_water_um2_per_um3": {"400 to 700 nm": 16, "700 to 1350 nm": 3.9}, "mean_interband_ε2_from_800_to_2500_nm": 33}, "ground_state": {"method": "r²SCAN", "program": "dft", "energy_above_hull_meV_per_atom": 0, "magnetic_order": "none"}, "notes_on_the_results": {"notes": ["The free electrons' plasma energy is 2.74 eV (1.8 across c and 4.0 along c). The plasmon is given for light polarised along c, where the crystal conducts best. That polarisation's ε₁ first rises through zero at 0.83 eV, but with an ε₂ of 17 that is too damped to count as a plasmon. The lowest zero that is sharp, or has little loss, is the plasmon at 18.40 eV.", "Up to 8 eV, the mean ε₂ of the transitions between bands has local peaks of 39 at 1.4 eV, 17 at 3.2 eV, 9.8 at 5.1 eV and 10 at 6.8 eV. For light polarised along c, the ε₂ of the transitions between bands is already over 1 at 0.3 eV, the lowest energy that is looked at, so no onset is given. A clear window, in which it stays under 1 just above the plasmon, is looked for only where the plasmon lies under 5 eV.", "At 633 nm, by axis, ε is −2.4 + 19i across c and 1.2 + 21i along c. Depending on the polarisation, it reflects 56% across c and 53% along c, a contrast of 2 points by the unrounded values.", "Between 0.5 and 5 eV, a small sphere of it in water absorbs with its most prominent peak at 2.43 eV, where its cross-section for each volume is 21 μm² per μm³ and ε is −0.54 + 9.5i for the polarisation that absorbs most. By 5 eV that cross-section has risen further, to 41. The sphere's plasmon needs ε₁ near −3.5 and a small ε₂.", "From 5.06 eV to 5.77 eV, ε₁ is negative for one polarisation and positive for another, and that is the widest of several such stretches. But to count as hyperbolic it has to be larger in size than ε₂ in both, and no such range is 0.05 eV wide. Within that stretch it comes nearest at 5.56 eV, where ε is 1.6 + 8.1i across c and −0.86 + 8.6i along c."]}, "run_times": {"this_property": ["r²SCAN single point with independent-particle optics (9 atoms, 432 k-points, 157 bands, k·p interpolation between the k-points): 1.8 min on 4 vCPUs (AMD EPYC)."]}}